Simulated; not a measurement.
{"formula": "Fe5Al", "space_group": "Cmmm", "property": "Bader charges", "method": {"name": "r²SCAN, with Bader's analysis of the density", "program": "our DFT code", "known_error": "In our tests on over 100 crystals, our DFT code's and VASP's mean charges of an element differed by 0.01 e in the median, and by about 0.3 e at most, in perchlorates, where our DFT code's match a calculation with all the electrons."}, "notes": ["Sites are numbered by element in the order of the structure's list, and are given only where an element's atoms differ by 0.05 e or more.", "A Bader charge is not an oxidation state: in a salt it's usually smaller, and in an alloy it also counts how the atoms share the space.", "Our own script averages the atoms' charges, and gives any maximum of the density on a bond between two like atoms of a non-metal or metalloid to those atoms.", "Electrons between the atoms, as in an electride, count as an atom's unless the density has a maximum there.", "The remaining notes are on the crystal's structure and ground state.", "r²SCAN puts the magnetic metals Cr, Fe and Co too low in energy beside many of their compounds, so one that has been made can seem unstable, most of all where that element is among its competing phases.", "r²SCAN can give a metal moments that are too large, or that the real one lacks, and can choose the wrong order."], "values": {"mean_charges_e": {"Fe": -0.27, "Al": 1.34}, "charges_of_unlike_sites_e": {"Fe1": -0.69, "Fe2": -0.03, "Fe3": -0.29}, "mean_basin_volumes_Å3": {"Fe": 12.9, "Al": 7.8}}, "structure": {"cell": {"a": 3.038, "b": 11.874, "c": 4.013}, "sites": [["Fe", "2a", 0, 0, 0], ["Fe", "4i", 0, 0.3355, 0], ["Fe", "4j", 0, 0.1701, 0.5], ["Al", "2c", 0.5, 0, 0.5]], "relaxed_in": "r²SCAN", "starting_structure": "a calculated one from the Alexandria database"}, "ground_state": {"method": "r²SCAN", "program": "our DFT code", "energy_above_hull_meV_per_atom": 40, "magnetic_order": "ferromagnetic"}, "notes_on_the_results": {"notes": ["The remaining notes are on the crystal's structure and ground state.", "The crystal lies 40 meV per atom above another structure of this formula, one built by analogy with a form of Fe₄GaAl, in space group C2/m."]}, "run_times": {"this_property": ["Our DFT code, r²SCAN single point with Bader charges (6 atoms, 1,296 k-points, spin-polarised): 1.8 min on 4 vCPUs (AMD EPYC)."]}}